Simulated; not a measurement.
{"material": "Hf0.5Zr0.5O2 with Gd on 6.25% of the cation sites and compensating vacancies on 1.56% of the O sites, as a (111) film at -1% biaxial strain", "series": ["Hf0.5Zr0.5O2 with 2 X on cation sites and 1 anion vacancy, in a cell of 32 formula units, as a (111) film at -1% strain: the element X changes", "Hf0.5Zr0.5O2 with 2 Gd on cation sites and 1 anion vacancy, in a cell of 32 formula units, as a (111) film: the strain changes", "Fluorite oxides with 2 Gd on cation sites and 1 anion vacancy, in a cell of 32 formula units, as a (111) film at -1% strain: the host changes"], "method": "Plane-wave PAW DFT in our DFT code, with static nuclei, in a neutral periodic cell of 32 formula units, Hf15Zr15Gd2O63. Structures were searched with the learned potential PET-MAD, which also proposed the steps, and relaxed on r²SCAN+rVV10's forces at the k-point (¼, ¼, ¼). Values in r²SCAN, PBEsol and LDA are each relaxed again in that functional, on its own lattice, and HSE06's are single points on the r²SCAN+rVV10 structures. Energies, gaps and charges are taken on four k-points that include Γ, after a search for lower electronic states, which also tries spin in the main method, and in the others if the gap is narrow. A gap is between the last filled and the first empty level there, a defect's included. The smooth cutoff is centred at 570 eV, or 510 eV in HSE06. The film is a bulk cell with no surfaces, whose plane is held at this strain from the same composition's stress-free polar phase (positive is tensile). It can stretch and shear out of that plane. The polar phase's long axis is a, its polar and spacer layers alternate along b, and its polar axis is c. Space groups are those of the pure oxides. The starting state was tested for a plateau by relaxing its atoms further, towards 0.001 eV/Å, and then its cell if they moved, and any fall of over 0.5 meV per formula unit was kept. The reversed states and any minimum on a route weren't tested so. The cations are in one fixed quasi-random arrangement. The 4f shell of Gd is held in the core. Coordinations are Hoppe's effective ones, with their weighted bond lengths. The dopants' and vacancies' sites aren't searched again in the reversed state, so it can differ in energy. Uniform reversal is a climbing elastic band on which the rows of anions along c are held in step, as is the ions' net shift along a and b. The atoms are otherwise free. A barrier is its top over the starting state. That top wasn't tested for a second unstable direction, so a lower way may lie beside it. The polarisation is half the charge that a reversal moves along c, by Berry phases. Those phases, and the images' and the reversed state's energies, are at (¼, ¼, ¼). The steepest slope is the field along c at which the band's own path would run downhill throughout. Nothing is relaxed in a field, so it only estimates the intrinsic coercive field. Real films switch by nuclei and moving walls, at lower fields. The free path holds no atoms, and its barrier depends on the cell's size. It was searched with PET-MAD, on which its way between the saddles rests. The other methods have only the saddle that is highest in the main one.", "known_errors": ["The checks against measurements give mean differences, for r²SCAN+rVV10 unless another method is named. Our marks were set beforehand. A value's is in brackets, and changes between compositions or stresses have to be within 50% of their size, with 80% going the right way.", "The polarisation by the tetragonal route, against spontaneous ones inferred from Y-doped HfO2 films: 12% off on 3 values (mark 20%). This met our marks.", "That polarisation, against √3 times the remanent one of (111) HfO2 films with Ce, Y or Zr: 2.1 times as large on 5 values (mark 20%); the changes are 46% off; 2 of 2 go the right way. This missed our marks. A remanent value counts only the part of a film that is polar and switches.", "The steepest slope of a uniform reversal's energy against its polarisation, on the route where it's least, against the coercive fields along c of (111) HfO2 films with Ce, Y or Zr: 7.7 times as large on 5 values (mark 50%). This missed our marks. Films switch by nuclei and moving walls.", "Barriers have no measured values. Other dopants weren't checked, nor the effects of vacancies or strain.", "VASP's r²SCAN+rVV10 differs by 4% on 22 barriers (of 74 meV per formula unit on average).", "In undoped crystals, on 24 barriers (of 106 meV per formula unit on average), the differences from the RPA are 5% for r²SCAN+rVV10, 7% for r²SCAN, 5% for PBEsol, 9% for LDA and 12% for HSE06.", "The free path is searched twice, the second time harder, and the lower sound one is kept. ", "Our DFT code warns that the Berry phases' mesh is coarse, but 2×2×4 k-points changed 15 polarisations by 0.3% at most.", "Another quasi-random arrangement of the dopants changed 48 uniform barriers by 11% on average, and 37 meV per formula unit at most."], "starting_state": {"r²SCAN+rVV10": {"a_b_c_A": [5.24, 5.043, 5.087], "angles_deg": [89.1, 89.3, 89.3], "volume_per_cation_site_A3": 33.59, "by_element": {"Gd": {"coordination": 6.4, "bond_A": 2.286, "bader_charge_e": 2.19}, "Hf": {"coordination": 6.7, "bond_A": 2.125, "bader_charge_e": 2.73}, "Zr": {"coordination": 6.6, "bond_A": 2.136, "bader_charge_e": 2.68}, "O": {"coordination": 3.4, "bond_A": 2.134, "bader_charge_e": -1.36}}, "mean_anion_shifts_from_fluorite_A": {"tetragonal_along_a": 0.342, "polar_along_c": 0.278, "antipolar_along_c": 0.274}, "mean_stress_in_the_plane_GPa": -3.6}, "gap_eV": {"r²SCAN+rVV10": 3.76, "HSE06": 4.85}}, "uniform_reversal": {"by the tetragonal structure": {"motion": "The threefold oxygens go back through their fluorite sites, and the same layers end polar.", "barrier_meV_per_formula_unit": {"r²SCAN+rVV10": 53.5, "r²SCAN": 50.8, "PBEsol": 49.5, "LDA": 47.0, "HSE06": 48.4}, "polarisation_uC_per_cm2": {"r²SCAN+rVV10": 50.6, "r²SCAN": 48.8, "PBEsol": 50.9, "LDA": 52.7}, "steepest_slope_as_a_field_there_and_back_MV_per_cm": {"r²SCAN+rVV10": [10.3, 8.3], "r²SCAN": [10.6, 8.0], "PBEsol": [10.1, 8.0], "LDA": [8.4, 7.8]}, "reversed_state's_energy_meV_per_formula_unit": {"r²SCAN+rVV10": 25.0, "r²SCAN": 24.6, "PBEsol": 22.5, "LDA": 22.3}, "r²SCAN+rVV10": {"tetragonal_minimum": "a distorted one, in which only 65% of the Hf and Zr that could have eight bonds keep them", "polarisation_normal_to_the_film_uC_per_cm2": 29.8, "anions'_mean_travel_against_the_cations_A": 0.549, "effective_charge_of_an_anion_over_that_travel_e": -1.96, "images": {"charge_switched_uC_per_cm2": [0.0, 6.3, 12.9, 20.2, 28.1, 36.7, 44.1, 53.8, 64.0, 74.1, 84.8, 93.7, 101.1], "energy_meV_per_formula_unit": [0.0, 6.4, 20.4, 32.7, 37.1, 32.3, 27.6, 36.2, 48.7, 53.5, 46.8, 32.0, 25.0], "largest_force_left_eV_per_A": 0.07}}, "top": {"r²SCAN+rVV10": {"a_b_c_A": [5.247, 5.076, 5.079], "angles_deg": [88.8, 89.3, 88.9], "volume_per_cation_site_A3": 33.81, "by_element": {"Gd": {"coordination": 6.8, "bond_A": 2.293, "bader_charge_e": 2.2}, "Hf": {"coordination": 6.3, "bond_A": 2.116, "bader_charge_e": 2.73}, "Zr": {"coordination": 6.4, "bond_A": 2.134, "bader_charge_e": 2.69}, "O": {"coordination": 3.2, "bond_A": 2.133, "bader_charge_e": -1.36}}, "mean_anion_shifts_from_fluorite_A": {"tetragonal_along_a": 0.293, "polar_along_c": -0.119, "antipolar_along_c": -0.101}, "mean_stress_in_the_plane_GPa": -2.8}, "gap_eV": {"r²SCAN+rVV10": 4.16, "HSE06": 5.27}}}, "with the layers changing roles": {"motion": "The spacer layers turn polar as the polar ones turn into spacers. Halfway is the Pbcn structure, or the tetragonal one where the antipolar shift vanishes.", "barrier_meV_per_formula_unit": {"r²SCAN+rVV10": 49.5, "r²SCAN": 49.0, "PBEsol": 46.5, "HSE06": 45.7}, "polarisation_uC_per_cm2": {"r²SCAN+rVV10": 51.1, "r²SCAN": 48.9, "PBEsol": 50.8, "LDA": 52.7}, "steepest_slope_as_a_field_there_and_back_MV_per_cm": {"r²SCAN+rVV10": [10.3, 7.8], "r²SCAN": [10.3, 7.6], "PBEsol": [10.0, 7.4], "LDA": [9.4, 6.9]}, "reversed_state's_energy_meV_per_formula_unit": {"r²SCAN+rVV10": 20.0, "r²SCAN": 19.7, "PBEsol": 20.0, "LDA": 21.2}, "antipolar_shift_near_halfway_A": {"r²SCAN+rVV10": 0.03, "r²SCAN": 0.03, "PBEsol": 0.02, "LDA": 0.04}, "r²SCAN+rVV10": {"polarisation_normal_to_the_film_uC_per_cm2": 30.1, "anions'_mean_travel_against_the_cations_A": 0.555, "effective_charge_of_an_anion_over_that_travel_e": -1.96, "images": {"charge_switched_uC_per_cm2": [0.0, 1.1, 3.6, 6.8, 11.0, 16.6, 23.6, 31.4, 53.6, 73.1, 84.3, 93.7, 102.2], "energy_meV_per_formula_unit": [0.0, 0.2, 2.1, 6.8, 15.4, 27.1, 37.6, 41.1, 37.7, 49.5, 42.5, 27.8, 20.0], "largest_force_left_eV_per_A": 0.07}}, "top": {"r²SCAN+rVV10": {"a_b_c_A": [5.217, 5.078, 5.081], "angles_deg": [88.8, 89.6, 89.2], "volume_per_cation_site_A3": 33.64, "by_element": {"Gd": {"coordination": 6.9, "bond_A": 2.299, "bader_charge_e": 2.2}, "Hf": {"coordination": 6.4, "bond_A": 2.12, "bader_charge_e": 2.73}, "Zr": {"coordination": 6.5, "bond_A": 2.137, "bader_charge_e": 2.69}, "O": {"coordination": 3.3, "bond_A": 2.136, "bader_charge_e": -1.36}}, "mean_anion_shifts_from_fluorite_A": {"tetragonal_along_a": 0.279, "polar_along_c": -0.11, "antipolar_along_c": 0.108}, "mean_stress_in_the_plane_GPa": -3.4}, "gap_eV": {"r²SCAN+rVV10": 4.04, "HSE06": 5.15}}}, "across the cation planes": {"motion": "The threefold oxygens go on through a plane of cations, by the Pbcm structure. That moves charge the opposite way to the other two routes.", "barrier_meV_per_formula_unit": {"r²SCAN+rVV10": 137.2, "r²SCAN": 148.7, "PBEsol": 139.8, "LDA": 137.8, "HSE06": 165.3}, "polarisation_uC_per_cm2": {"r²SCAN+rVV10": 65.1, "r²SCAN": 66.5, "PBEsol": 65.3, "LDA": 65.3}, "steepest_slope_as_a_field_there_and_back_MV_per_cm": {"r²SCAN+rVV10": [16.6, 15.4], "r²SCAN": [17.2, 16.3], "PBEsol": [16.8, 16.0], "LDA": [17.3, 16.3]}, "reversed_state's_energy_meV_per_formula_unit": {"r²SCAN+rVV10": 6.7, "r²SCAN": 7.2, "PBEsol": 6.7, "LDA": 6.4}, "r²SCAN+rVV10": {"polarisation_normal_to_the_film_uC_per_cm2": 38.3, "anions'_mean_travel_against_the_cations_A": 0.684, "effective_charge_of_an_anion_over_that_travel_e": -2.02, "images": {"charge_switched_uC_per_cm2": [0.0, 6.8, 15.8, 28.5, 45.3, 64.5, 83.5, 100.1, 113.5, 123.2, 130.1], "energy_meV_per_formula_unit": [0.0, 7.5, 36.6, 75.9, 118.1, 137.1, 121.5, 82.2, 39.5, 13.8, 6.7], "largest_force_left_eV_per_A": 0.06}}, "top": {"r²SCAN+rVV10": {"a_b_c_A": [5.279, 4.993, 5.016], "angles_deg": [90.5, 89.6, 89.4], "volume_per_cation_site_A3": 33.05, "by_element": {"Gd": {"coordination": 6.5, "bond_A": 2.316, "bader_charge_e": 2.19}, "Hf": {"coordination": 6.2, "bond_A": 2.11, "bader_charge_e": 2.71}, "Zr": {"coordination": 6.1, "bond_A": 2.122, "bader_charge_e": 2.67}, "O": {"coordination": 3.1, "bond_A": 2.111, "bader_charge_e": -1.35}}, "mean_anion_shifts_from_fluorite_A": {"tetragonal_along_a": 0.356, "polar_along_c": 0.611, "antipolar_along_c": 0.611}, "mean_stress_in_the_plane_GPa": -2.0}, "gap_eV": {"r²SCAN+rVV10": 3.88, "HSE06": 4.91}}}}, "easiest_uniform_route": {"r²SCAN+rVV10": "with the layers changing roles", "r²SCAN": "with the layers changing roles or by the tetragonal structure (within 2 meV)", "PBEsol": "with the layers changing roles", "HSE06": "with the layers changing roles"}, "lowest_free_path_found": {"search": "PET-MAD relaxed 14 paths, towards 3 reversed states. The one that was kept, by its r²SCAN+rVV10 top, began as the route with the layers changing roles, taken as a moving front. It has 1 high summit in PET-MAD, of which r²SCAN+rVV10 refined 1.", "barrier_meV_per_formula_unit": {"r²SCAN+rVV10": 42.6, "r²SCAN": 42.6, "PBEsol": 40.0, "LDA": 35.8, "HSE06": 39.7}, "r²SCAN+rVV10": {"barrier_eV_per_cell": 1.36, "barrier_over_the_lowest_uniform_one": 0.86, "rows_of_oxygen_at_the_top": {"under a fifth of the way": 0, "on their way": 8, "over four fifths of the way": 8}}, "top": {"r²SCAN+rVV10": {"a_b_c_A": [5.204, 5.084, 5.088], "angles_deg": [88.6, 89.7, 89.3], "volume_per_cation_site_A3": 33.64, "by_element": {"Gd": {"coordination": 7.0, "bond_A": 2.311, "bader_charge_e": 2.2}, "Hf": {"coordination": 6.4, "bond_A": 2.121, "bader_charge_e": 2.73}, "Zr": {"coordination": 6.5, "bond_A": 2.139, "bader_charge_e": 2.69}, "O": {"coordination": 3.3, "bond_A": 2.138, "bader_charge_e": -1.36}}, "mean_anion_shifts_from_fluorite_A": {"tetragonal_along_a": 0.277, "polar_along_c": -0.107, "antipolar_along_c": 0.109}, "mean_stress_in_the_plane_GPa": -3.0}, "gap_eV": {"r²SCAN+rVV10": 4.11, "HSE06": 5.22}}}, "changes": {"from": "Hf0.5Zr0.5O2 with Gd on 6.25% of the cation sites and compensating vacancies on 1.56% of the O sites, as a (111) film at 0% biaxial strain", "the barrier to uniform reversal by the tetragonal structure, in meV per formula unit": {"r²SCAN+rVV10": 1.6, "r²SCAN": -0.8, "PBEsol": 1.0, "LDA": 2.3, "HSE06": -1.7, "methods_agree_on_the_sign": "too close to tell"}, "the barrier to uniform reversal with the layers changing roles, in meV per formula unit": {"r²SCAN+rVV10": 1.0, "r²SCAN": 1.5, "PBEsol": 0.9, "LDA": 0.6, "HSE06": -0.4, "methods_agree_on_the_sign": "too close to tell"}, "the barrier to uniform reversal across the cation planes, in meV per formula unit": {"r²SCAN+rVV10": -6.8, "r²SCAN": -5.9, "PBEsol": -5.8, "LDA": -7.1, "HSE06": -5.9, "methods_agree_on_the_sign": "yes"}, "the barrier on the lowest free path found, in meV per formula unit": {"r²SCAN+rVV10": 2.1, "r²SCAN": 2.7, "PBEsol": 2.3, "LDA": 1.4, "HSE06": 1.6, "methods_agree_on_the_sign": "too close to tell"}, "the polarisation that reverses by the tetragonal structure, in μC/cm²": {"r²SCAN+rVV10": 1.8, "r²SCAN": 1.8, "PBEsol": 1.6, "LDA": 1.6, "methods_agree_on_the_sign": "yes"}, "the polarisation that reverses across the cation planes, in μC/cm²": {"r²SCAN+rVV10": -0.9, "r²SCAN": -0.9, "PBEsol": -0.9, "LDA": -0.8, "methods_agree_on_the_sign": "yes"}}, "r²SCAN+rVV10_structure_at_the_top_with_the_layers_changing_roles": {"cell_A": [[10.433, 0.14, 0.074], [0.001, 10.155, 0.074], [0.001, 0.14, 10.161]], "fractional_positions": {"Gd": "0.0005 0.9950 0.0250; 0.2413 0.5026 0.2754", "Hf": "0.0083 0.9966 0.5259; 0.9957 0.2580 0.7750; 0.0128 0.4899 0.5262; 0.9854 0.7530 0.2763; 0.2655 0.2569 0.5276; 0.2633 0.7565 0.5290; 0.5006 0.2458 0.2791; 0.4942 0.2614 0.7819; 0.5081 0.5182 0.0117; 0.5084 0.4952 0.5254; 0.4931 0.7572 0.2775; 0.7469 0.9953 0.7776; 0.7572 0.2490 0.0180; 0.7625 0.2564 0.5306; 0.7568 0.7546 0.0222", "Zr": "0.9872 0.2543 0.2769; 0.0029 0.5020 0.0220; 0.9947 0.7517 0.7700; 0.2390 0.9960 0.2840; 0.2454 0.9953 0.7733; 0.2382 0.2338 0.0064; 0.2455 0.5027 0.7781; 0.2561 0.7598 0.0330; 0.5024 0.0100 0.0263; 0.5107 0.9975 0.5296; 0.4915 0.7601 0.7767; 0.7438 0.0030 0.2756; 0.7357 0.5017 0.2743; 0.7498 0.5009 0.7734; 0.7604 0.7559 0.5257", "O": "0.1574 0.1099 0.1342; 0.0803 0.1051 0.3722; 0.1710 0.1070 0.6184; 0.1104 0.1278 0.8777; 0.1032 0.3619 0.1433; 0.1374 0.3570 0.4082; 0.1136 0.3667 0.6529; 0.1417 0.3741 0.8956; 0.1526 0.6107 0.1100; 0.0807 0.6122 0.3808; 0.1641 0.6127 0.6266; 0.0904 0.6104 0.8704; 0.1119 0.8559 0.1589; 0.1447 0.8671 0.4071; 0.1086 0.8698 0.6505; 0.1467 0.8652 0.8937; 0.4003 0.1722 0.1240; 0.3387 0.1417 0.3794; 0.4219 0.1452 0.6328; 0.3533 0.1312 0.8778; 0.3995 0.3812 0.3931; 0.3609 0.3877 0.6493; 0.3902 0.3826 0.9136; 0.4029 0.6350 0.1355; 0.3415 0.6536 0.3842; 0.4157 0.6396 0.6330; 0.3496 0.6360 0.8858; 0.3556 0.8936 0.1489; 0.3976 0.8897 0.4007; 0.3606 0.8849 0.6498; 0.3948 0.8850 0.9015; 0.6450 0.1327 0.1395; 0.5902 0.1053 0.3813; 0.6712 0.1075 0.6270; 0.6029 0.1294 0.8858; 0.5652 0.3905 0.1530; 0.6470 0.3608 0.3953; 0.6094 0.3628 0.6465; 0.6421 0.3812 0.8989; 0.6516 0.6257 0.1302; 0.5824 0.6083 0.3776; 0.6635 0.6062 0.6233; 0.6045 0.6307 0.8796; 0.5985 0.8829 0.1515; 0.6447 0.8640 0.3978; 0.6117 0.8663 0.6528; 0.6402 0.8827 0.9053; 0.8907 0.1428 0.1402; 0.8350 0.1412 0.3859; 0.9219 0.1453 0.6288; 0.8489 0.1320 0.8804; 0.8372 0.3862 0.1440; 0.8928 0.3896 0.3998; 0.8623 0.3846 0.6509; 0.8941 0.3743 0.9005; 0.9063 0.6404 0.1292; 0.8283 0.6465 0.3714; 0.9124 0.6379 0.6257; 0.8462 0.6274 0.8861; 0.8458 0.8771 0.1530; 0.8961 0.8861 0.4000; 0.8586 0.8884 0.6460; 0.8849 0.8694 0.8912"}}, "run_times": ["tighter r²SCAN+rVV10 relaxations of the phases in our DFT code, 5 runs (95 atoms): 62 to 74 s each on 8 vCPUs (AMD EPYC, Intel Xeon).", "one route's r²SCAN+rVV10 relaxations and elastic bands in our DFT code, with starts and steps from PET-MAD, 4 runs (95 atoms): 765 to 2,242 s each on 8 vCPUs (AMD EPYC, Intel Xeon).", "a search for paths with PET-MAD, and its r²SCAN+rVV10 saddles in our DFT code, 2 runs (95 atoms): 1,103 to 1,502 s each on 16 vCPUs (AMD EPYC, Intel Xeon).", "r²SCAN+rVV10 single points in our DFT code, with a search for lower electronic states and Bader charges (95 atoms): 1,701 s on 8 vCPUs (AMD EPYC).", "the phases, bands and saddle relaxed again in r²SCAN, in our DFT code, with steps from PET-MAD (95 atoms): 9,991 s on 8 vCPUs (Intel Xeon).", "tighter r²SCAN relaxations of the phases in our DFT code (95 atoms): 493 s on 8 vCPUs (Intel Xeon).", "r²SCAN single points in our DFT code, with a search for lower electronic states (95 atoms): 646 s on 8 vCPUs (AMD EPYC).", "the phases, bands and saddle relaxed again in PBEsol, in our DFT code, with steps from PET-MAD (95 atoms): 1,605 s on 8 vCPUs (Intel Xeon).", "tighter PBEsol relaxations of the phases in our DFT code (95 atoms): 657 s on 8 vCPUs (Intel Xeon).", "PBEsol single points in our DFT code, with a search for lower electronic states (95 atoms): 1,714 s on 8 vCPUs (Intel Xeon).", "the phases, bands and saddle relaxed again in LDA, in our DFT code, with steps from PET-MAD (95 atoms): 7,780 s on 8 vCPUs (Intel Xeon).", "tighter LDA relaxations of the phases in our DFT code (95 atoms): 256 s on 8 vCPUs (Intel Xeon).", "LDA single points in our DFT code, with a search for lower electronic states (95 atoms): 409 s on 8 vCPUs (AMD EPYC).", "HSE06 single points in our DFT code, with a search for lower electronic states (95 atoms): 2,648 s on 16 vCPUs (Intel Xeon).", "r²SCAN+rVV10 single points in our DFT code, with a search for lower electronic states and Berry phases (95 atoms): 2,990 s on 8 vCPUs (Intel Xeon).", "r²SCAN single points in our DFT code, with a search for lower electronic states and Berry phases (95 atoms): 3,097 s on 8 vCPUs (Intel Xeon).", "PBEsol single points in our DFT code, with a search for lower electronic states and Berry phases (95 atoms): 1,212 s on 8 vCPUs (AMD EPYC).", "LDA single points in our DFT code, with a search for lower electronic states and Berry phases (95 atoms): 1,181 s on 8 vCPUs (AMD EPYC 9755)."]}